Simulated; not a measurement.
{"formula": "Tl6SeI4", "space_group": "P4/mnc", "property": "band gap", "method": {"name": "HSE06, without phonons or spin–orbit coupling, but for the values that name the coupling", "program": "dft", "known_error": "In our tests on ten halides of Tl or Pb, HSE06 without spin–orbit coupling missed the measured gap by 0.3 eV on average, either way."}, "notes": ["The change that spin–orbit coupling makes to the gap is from HSE06 made self-consistent with it.", "HSE06's band edges weren't searched for again with the coupling, so its gap with that may really be narrower.", "In our tests on five halides of Tl or Pb, HSE06's gap with the coupling was 0.4 to 1.0 eV narrower than the measured one."], "caution": "The crystal's structure or ground state is in some doubt; see the notes after the results.", "values": {"band_gap_eV": 1.91, "gap_type": "direct", "valence_top_at": "Γ", "conduction_bottom_at": "Γ", "least_direct_gap_eV": 1.91, "band_gap_with_spin_orbit_eV": 1.66, "least_direct_gap_with_spin_orbit_eV": 1.66}, "measured": ["The measured optical gap is 1.86 eV, at an unstated temperature, taken here to be of the form with space group P4/mnc (quoted by Biswas et al., Bulletin of the American Physical Society, 2013).", "A measured optical gap includes the effect of vibrations, which usually narrow it, by as much as 1 eV in the widest gaps. The exciton's binding lowers it too, and only some calculations include that. It can lie above a calculated one where the gap is indirect or forbidden, or where it is read from a Tauc plot, which depends on the kind of transition that is assumed.", "Measured: band gap 1.86 eV (tetragonal, direct).", "Measured: band gap 1.86 eV (single crystal, indirect).", "Measured: band gap 1.86 eV."], "structure": {"cell": {"a": 9.126, "c": 9.696}, "sites": [["Tl", "4e", 0, 0, 0.3064], ["Tl", "8h", 0.1106, 0.3181, 0], ["Se", "2a", 0, 0, 0], ["I", "8g", 0.1632, 0.6632, 0.25]], "relaxed_in": "r²SCAN+rVV10", "starting_structure": "a measured one from the Crystallography Open Database"}, "ground_state": {"method": "r²SCAN+rVV10", "program": "dft", "energy_above_hull_meV_per_atom": 0, "band_gap_eV": 1.67, "band_gap_with_spin_orbit_eV": 1.43, "magnetic_order": "none"}, "notes_on_the_results": {"notes": ["The remaining notes are on the crystal's structure and ground state.", "The ground state's band edges weren't searched for again with spin–orbit coupling, so its gap with that may be too wide."]}, "run_times": {"this_property": ["HSE06 single point with band energies (22 atoms, 3×3×3 k-mesh, bands at 2 k-points): 98 s on 32 vCPUs (Intel Xeon).", "HSE06 single point (22 atoms, 4 k-points): 16 s on 16 vCPUs (AMD EPYC).", "HSE06+SOC single point (22 atoms, 4 k-points): 43 s on 32 vCPUs (AMD EPYC).", "Together these used 79 vCPU-minutes."]}}